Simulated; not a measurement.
{"formula": "Y3ScSb2", "space_group": "Ibam", "property": "Mössbauer parameters", "of": {"nucleus": "121Sb"}, "method": {"name": "r²SCAN+rVV10", "program": "dft", "known_error": "In our tests its isomer shifts missed 16 measured ones by 0.5 mm/s on average, and its quadrupole couplings missed 83 measured ones of various elements, three of them Sb's, by 10% in the median."}, "notes": ["The parameters are for atoms at rest. Velocities are for the γ ray of 37.13 keV. The coupling is eQVzz, for the ground level's tabulated quadrupole moment Q of −543 mb (Stone, IAEA, INDC(NDS)-0833, 2021).", "The hyperfine field rests on the calculated magnetic order, leaves out its orbital and dipolar parts, and isn't given as a value. At Sb in Pd₂MnSb it was 15% too large (Phys. Rev. C 13, OSTI 7362589).", "The isomer shift is against InSb, from the density at the nucleus by a straight line that is fitted to the measured shifts of 16 sites. In our tests that line put InSb itself at +0.47 mm/s, and not at zero. How well it ranks similar crystals hasn't been tested.", "Spin–orbit coupling is left out, which can move the gradients at and beside Sb. In our tests it moved some heavy elements' by next to nothing, and Bi's in Bi₂Se₃ by over half.", "The gradients are those of the magnetic state, whose order, uneven filling of the orbitals or slight distortion can give a site a gradient or an asymmetry that the structure's symmetry forbids."], "caution": "The crystal's structure or ground state is in some doubt; see the notes after the results.", "values": {"sites": {"Sb": {"isomer_shift_mm_per_s": 2.0, "quadrupole_coupling_mm_per_s": -1.34, "Vzz_1e21_V_per_m2": 3.05, "asymmetry": 0.59, "Vzz_axis": "at 33° to its shortest bond (to Y)", "contact_hyperfine_field_T": null}}}, "structure": {"cell": {"a": 6.209, "b": 16.628, "c": 6.217}, "sites": [["Y", "4a", 0, 0, 0.25], ["Y", "8j", 0.2497, 0.1756, 0], ["Sc", "4b", 0.5, 0, 0.25], ["Sb", "8j", 0.2442, 0.3635, 0]], "relaxed_in": "r²SCAN+rVV10", "starting_structure": "a calculated one from the Alexandria database"}, "ground_state": {"method": "r²SCAN+rVV10", "program": "dft", "energy_above_hull_meV_per_atom": 13, "magnetic_order": "ferromagnetic", "kind_of_order_is_decided_in_this_method": false}, "notes_on_the_results": {"notes": ["At Sb the calculation gives a contact hyperfine field of −1.3 T, counted as positive along the crystal's net spin moment.", "By Löwdin's projections, Sb's valence shell holds 1.49 s and 3.95 p electrons, of which the p orbital along the axis of Vzz holds 1.32 electrons, and the two across it 1.32 each on average. These counts move charge from anions to cations, so they compare only between sites with like neighbours, and to about 0.03 electron. In our tests an imbalance of under 0.2 electron followed the gradient poorly. In a few test crystals an s electron was worth about −19 mm/s of shift, and a p electron +1.", "The remaining notes are on the crystal's structure and ground state.", "The magnetic order is undecided, since the lowest states are too close to rank with confidence. DFT often gives a metal weak moments that the real one lacks, so this one's may not be real."]}, "run_times": {"this_property": ["r²SCAN+rVV10 single point with electric field gradients, 2 runs (12 atoms, spin-polarised): 60 s (256 k-points) and 70 s (576 k-points) on 16 vCPUs (AMD EPYC).", "r²SCAN+rVV10 single point (12 atoms, 256 k-points, spin-polarised): 59 s on 16 vCPUs (AMD EPYC).", "Together these used 50 vCPU-minutes."]}}